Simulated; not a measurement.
{"formula": "Sc3AsTe2", "space_group": "C2/m", "property": "electric field gradients and quadrupole couplings", "method": {"name": "r²SCAN", "program": "dft", "known_error": "In our tests on 74 crystals, 83 quadrupole couplings of various elements lay typically 10% from the measured ones, and within 25% four times in five, though small ones can be far off."}, "notes": ["The gradients are for atoms at rest. Vzz is the tensor's principal value of largest size. A coupling is the size of eQVzz/h, for the isotope's tabulated quadrupole moment Q (Stone, IAEA, INDC(NDS)-0833, 2021). A site's number counts its element's sites in the structure's order.", "Spin–orbit coupling is left out, which can move the gradients at and beside Te. In our tests it moved some heavy elements' by next to nothing, and Bi's in Bi₂Se₃ by over half."], "caution": "Some of these results are doubtful; see the notes after them.", "values": {"sites": {"Sc1": {"Vzz_1e21_V_per_m2": 1.0, "asymmetry": 0.07, "isotope": "45Sc", "quadrupole_coupling_size_MHz": 5.3, "highest_NQR_line_MHz": 1.13}, "Sc2": {"Vzz_1e21_V_per_m2": 1.02, "asymmetry": 0.23, "isotope": "45Sc", "quadrupole_coupling_size_MHz": 5.42, "highest_NQR_line_MHz": 1.15}, "As": {"Vzz_1e21_V_per_m2": 0.2, "asymmetry": 0.59, "Vzz_axis": "towards a neighbouring Sc", "isotope": "75As", "quadrupole_coupling_size_MHz": 1.47, "highest_NQR_line_MHz": 0.778}, "Te1": {"Vzz_1e21_V_per_m2": -2.6, "asymmetry": 0.07}, "Te2": {"Vzz_1e21_V_per_m2": -6.11, "asymmetry": 0.16}, "Te3": {"Vzz_1e21_V_per_m2": 3.39, "asymmetry": 0.9}}}, "structure": {"cell": {"a": 7.028, "b": 12.148, "c": 7.101, "beta": 109.28}, "sites": [["Sc", "4i", 0.286, 0, 0.7832], ["Sc", "8j", 0.2463, 0.3213, 0.7783], ["As", "4g", 0, 0.332, 0], ["Te", "2a", 0, 0, 0], ["Te", "2d", 0, 0.5, 0.5], ["Te", "4h", 0, 0.1599, 0.5]], "relaxed_in": "r²SCAN", "starting_structure": "a calculated one from the Alexandria database"}, "ground_state": {"method": "r²SCAN", "program": "dft", "energy_above_hull_meV_per_atom": 41, "magnetic_order": "none"}, "notes_on_the_results": {"notes": ["At As, a coarser mesh of k-points changes the gradient by 8%.", "By Löwdin's projections, As's p orbital along the axis of Vzz holds 1.39 electrons, and the two across it 1.40 each on average. These counts move charge from anions to cations, so they compare only between sites with like neighbours, and to about 0.03 electron. In our tests an imbalance of under 0.2 electron followed the gradient poorly.", "At Sc1, Sc2, Te1, Te2 and Te3, a coarser mesh of k-points may change the gradient by up to a quarter, or by 0.04 × 10²¹ V/m² where it is small.", "Where the asymmetry is near 1, Vzz's sign and axis say little."]}, "run_times": {"this_property": ["r²SCAN single point with electric field gradients, 2 runs (12 atoms): 15 s (288 k-points) and 28 s (9×9×9 k-mesh) on 16 vCPUs (AMD EPYC).", "r²SCAN single point (12 atoms, 288 k-points): 22 s on 16 vCPUs (AMD EPYC).", "Together these used 17 vCPU-minutes."]}}